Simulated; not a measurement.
{"formula": "Mg2MnTi3S8", "space_group": "R-3m", "property": "magnetic ground state among collinear orders", "method": {"name": "r²SCAN", "program": "dft", "known_error": "On metals of V to Ni other than oxides and halides in our tests, it told rightly whether a magnet has a net moment or is an antiferromagnet in 82 of 96, made strong magnets' net moments 14% too large on average, and gave moments to 13 of 22 that have no magnetic order. Its competing phases and elements may have used any of our builds. Put on one zero, their energies agreed within 0.13 meV per atom in nine of ten, but about one magnetic run in fifty ended in another state."}, "notes": ["The moments are spins alone, and a site's is that within a sphere whose radius is about 0.4 of its atom's shortest bond.", "The polarisation is averaged over about 0.1 eV.", "Without a U, r²SCAN can turn an insulating sulfide or selenide with moments into a metal, as r²SCAN did GaV₄S₈ in our tests, though most such metals had no gap in HSE06 either.", "r²SCAN can give a metal moments that are too large, or that the real one lacks, and can choose the wrong order."], "caution": "Some of these results are doubtful; see the notes after them.", "structure": {"cell": {"a": 7.261, "c": 18.287}, "sites": [["Mg", "6c", 0, 0, 0.3757], ["Mn", "3a", 0, 0, 0], ["Ti", "9d", 0.5, 0, 0.5], ["S", "6c", 0, 0, 0.2418], ["S", "18h", 0.1546, 0.8454, 0.0894]], "relaxed_in": "r²SCAN", "starting_structure": "a calculated one from the Alexandria database"}, "values": {"magnetic_order": "ferromagnetic", "kind_of_order_is_decided_in_this_method": false, "net_moment_μB_per_formula_unit": 7.0, "magnetisation_T": 0.29, "site_moments_μB": {"Mn": 4.25, "Ti": 0.61}, "spin_polarisation_at_fermi_level_percent": 100, "whole_band_gap_of_the_insulating_spin_eV": 1.54, "list_of_orders": [{"order": "parallel spins", "energy_meV_per_magnetic_atom": 0}, {"order": "spins opposed in 1/4 of the Mn–Ti pairs at 3.70 Å and none of the Ti–Ti pairs at 6.29 Å", "energy_meV_per_magnetic_atom": 3.2}, {"order": "spins opposed in half of the Mn–Ti pairs at 3.70 Å and none of the Ti–Ti pairs at 6.29 Å", "energy_meV_per_magnetic_atom": 5.9}, {"order": "Mn opposed to Ti (spins opposed in all of the Mn–Ti pairs at 3.70 Å and none of the Ti–Ti pairs at 6.29 Å) (0.5 μB on Ti)", "energy_meV_per_magnetic_atom": 15.8}]}, "ground_state": {"method": "r²SCAN", "program": "dft", "energy_above_hull_meV_per_atom": 67}, "notes_on_the_results": {"notes": ["By their coarse meshes of k-points, the list's energies can be several meV off.", "The magnetic order is undecided, since the lowest states are too close to rank with confidence. One of them has opposed spins and no net moment, and the values are for another.", "This is the lowest state found from 11 collinear starts. The list's distances and energies, per Mn or Ti atom, are from rougher runs with fewer k-points, on the structure relaxed from parallel spins. With the two compared states relaxed and with the full k-points, the best other state of short period (spins opposed in half of the Mn–Ti pairs at 3.70 Å and none of Ti–Ti at 6.29 Å) lies 5.7 meV per Mn or Ti atom higher. An order that turns over less often, as with two layers up and two down, or unevenly, as with one spin in four, lies closer to parallel spins, at +3.0 meV per Mn or Ti atom with the full k-points, but isn't counted as the best other state. The list leaves out further states, from +10.7 up.", "It is a half-metal, with its gap in the minority spin."]}}